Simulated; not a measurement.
{"formula": "C6H6BiCl4N3", "space_group": "P-1", "property": "band gap", "method": {"name": "HSE06, without phonons or spin–orbit coupling, but for the values that name the coupling", "program": "dft", "known_error": "In our tests on 150 semiconductors to which it gave 1 to 4 eV, HSE06 missed the measured gap by 0.3 eV on average, and was up to about 1 eV too narrow in ionic ones."}, "notes": ["HSE06's band edges were sought on its k-mesh, at points where the ground state's bands lie at or near their edges, and where its own levels pointed to a narrower gap. So a place that symmetry doesn't fix is usually taken from those bands, and is only rough.", "The change that spin–orbit coupling makes to the gap is from HSE06 made self-consistent with it.", "In our tests on 16 gaps under 4 eV, HSE06 with the coupling was 0.2 eV narrower than measured on average, and it can be 1 eV narrower in an ionic crystal.", "Coordinates of k are in the reciprocal axes of the conventional cell."], "structure": {"cell": {"a": 7.289, "b": 8.014, "c": 10.21, "alpha": 83.65, "beta": 79.38, "gamma": 84.69}, "sites": [["Bi", "2i", 0.2155, 0.0814, 0.0887], ["C", "2i", 0.1753, 0.3673, 0.639], ["C", "2i", 0.2025, 0.3987, 0.498], ["C", "2i", 0.2178, 0.4801, 0.7199], ["C", "2i", 0.2722, 0.5451, 0.4313], ["C", "2i", 0.2905, 0.6271, 0.6526], ["C", "2i", 0.3158, 0.6592, 0.5126], ["N", "2i", 0.3549, 0.7634, 0.6937], ["N", "2i", 0.3908, 0.8114, 0.4864], ["N", "2i", 0.415, 0.8733, 0.5945], ["H", "2i", 0.1182, 0.2504, 0.6848], ["H", "2i", 0.1651, 0.3048, 0.4405], ["H", "2i", 0.1966, 0.4568, 0.8279], ["H", "2i", 0.2914, 0.5697, 0.3233], ["H", "2i", 0.3598, 0.7886, 0.7886], ["H", "2i", 0.4323, 0.8778, 0.3957], ["Cl", "2i", 0.0545, 0.0298, 0.3315], ["Cl", "2i", 0.0936, 0.7702, 1.0002], ["Cl", "2i", 0.3267, 0.3624, 0.1187], ["Cl", "2i", 0.4707, 0.0934, 0.8289]], "relaxed_in": "r²SCAN+rVV10", "starting_structure": "a measured one from the Crystallography Open Database"}, "values": {"band_gap_eV": 3.88, "gap_type": "indirect", "valence_top_at": "zone-boundary point k = (0, 0.5, 0.5)", "conduction_bottom_at": "zone-boundary point k = (0.5, 0, 0)", "least_direct_gap_eV": 3.96, "least_direct_gap_at": "near k = (0.29, 0, −0.01)", "band_gap_with_spin_orbit_eV": 3.77, "gap_type_with_spin_orbit": "direct, or nearly so", "least_direct_gap_with_spin_orbit_eV": 3.77}, "ground_state": {"method": "r²SCAN+rVV10", "program": "dft", "energy_above_hull_meV_per_atom": 212, "band_gap_eV": 3.1, "band_gap_with_spin_orbit_eV": 3.07, "magnetic_order": "none"}, "run_times": {"this_property": ["HSE06 single point with band energies, 2 runs (40 atoms): 17 s (8 k-points, bands at 2 k-points) and 23 s (12 k-points, bands at 7 k-points) on 16 vCPUs (AMD EPYC).", "HSE06+SOC single point with band energies (40 atoms, 8 k-points, bands at 2 k-points): 2.3 min on 32 vCPUs (Intel Xeon).", "Together these used 84 vCPU-minutes."]}}